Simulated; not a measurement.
{"formula": "In4Ti3Br12", "space_group": "Cm", "property": "surface energy and band edges", "of": {"face": "(1 1 0)", "terminations": ["In, with Br at 0.24 Å and 2 Br at 0.73 Å beneath it as cut", "In, with Br at 0.08 Å beneath it as cut"]}, "method": {"name": "r²SCAN+U+rVV10 (U = 1.4 eV on Ti) on a slab", "program": "dft"}, "notes": ["The cut breaks 4.3 In–Br (3.15 to 3.62 Å) bonds per nm², besides 5.4 In–Br (3.74 to 3.86 Å) contacts, for the two new faces together.", "The slab's two sides differ, so its energy and stress are their means, and any pair of numbers is in the order of the terminations.", "With a U, the d or f electrons at a face may have several states, and no other was sought.", "The slab is bare and stoichiometric. A learned potential (PET-OMat) chose its cut.", "The remaining notes are on the crystal's structure and ground state.", "In our tests on five chlorides and bromides, the gap in r²SCAN with a U was up to 1.5 eV too narrow.", "r²SCAN+U+rVV10 can choose the wrong magnetic order, or give one to a crystal that really has none.", "With a U, an order of the d orbitals can distort a crystal far more than it really does."], "caution": "Some of these results are doubtful; see the notes after them.", "structure": {"cell": {"a": 12.755, "b": 7.373, "c": 13.015, "beta": 107.67}, "sites": [["In", "2a", 0, 0, 0], ["In", "2a", 0.1678, 0, 0.592], ["In", "2a", 0.3661, 0, 0.2168], ["In", "2a", 0.5978, 0, 0.8242], ["Ti", "2a", 0.6683, 0, 0.1543], ["Ti", "2a", 0.7545, 0, 0.4025], ["Ti", "2a", 0.8483, 0, 0.6638], ["Br", "2a", 0.0516, 0, 0.7786], ["Br", "2a", 0.4691, 0, 0.0314], ["Br", "2a", 0.6409, 0, 0.5419], ["Br", "2a", 0.8754, 0, 0.2713], ["Br", "4b", 0.128, 0.2511, 0.2809], ["Br", "4b", 0.2121, 0.2516, 0.0292], ["Br", "4b", 0.3056, 0.252, 0.7807], ["Br", "4b", 0.3851, 0.2557, 0.5334]], "relaxed_in": "r²SCAN+U+rVV10 (U = 1.4 eV on Ti)", "starting_structure": "a calculated one from the Materials Cloud three-dimensional crystals database, as copied in the data set Massive Atomic Diversity", "slab": {"atoms": 114, "thickness_A": 18.9, "surface_cell": {"a": 13.02, "b": 14.73, "gamma": 105.2}}}, "values": {"mean_surface_energy_J_per_m2": null, "ionisation_energy_eV": null, "electron_affinity_eV": null}, "ground_state": {"method": "r²SCAN+U+rVV10", "program": "dft", "energy_above_hull_meV_per_atom": 3, "magnetic_order": "antiferromagnetic", "kind_of_order_is_decided_in_this_method": false}, "notes_on_the_results": {"notes": ["Those differ slightly, which adds to the error of any difference between the runs, and can by itself fail a check.", "As cut, the slab has an electric field inside, from a polar cut or from charge that passes between its sides, and it wasn't relaxed. Another termination of this face needn't have one. Such a field tilts a slab's levels, and makes its energy depend on its thickness. So its figures are unreliable, and none is given as a value.", "The remaining notes are on the crystal's structure and ground state.", "The crystal's relaxation began in space group R-3m with 19 atoms in the primitive cell, and didn't keep that symmetry.", "The magnetic order is undecided, since the lowest states are too close to rank with confidence.", "The gap depends on the order: in r²SCAN+U+rVV10 and on the same k-points, another state, with a net moment of 2.0 μB per formula unit, has a gap that is 0.12 eV narrower."], "on_the_method": {"known_error": "None applies, since it gives no value."}}, "run_times": {"this_property": ["The learned potential PET-OMat, first guess at the structure, which DFT may not use (38 atoms): 20 s on 4 vCPUs (AMD EPYC).", "The learned potential PET-OMat, screening and relaxations of candidate slabs, 5 runs: from 2.5 min (at most 96 atoms, 1 face) to 11 min (at most 200 atoms, 7 faces) on 16 vCPUs, summing to 24 min.", "r²SCAN+U+rVV10 single point, 5 runs (spin-polarised, cell with vacuum): from 5.6 min (114 atoms, 4 k-points) to 54 min (114 atoms, 24 k-points) on 32 vCPUs (AMD EPYC), summing to 97 min.", "r²SCAN+U+rVV10 single point, 8 runs (spin-polarised): from 19 s (38 atoms, 12 k-points) to 9.7 min (76 atoms, 6 k-points, cell with vacuum) on 16 vCPUs (AMD EPYC), summing to 25 min.", "r²SCAN+U+rVV10 single point, out of memory, 2 runs (114 atoms, spin-polarised, cell with vacuum): 40 s (4 k-points) and 65 s (24 k-points) on 32 vCPUs.", "r²SCAN+U+rVV10 single point, 2 runs (114 atoms, 3 k-points, spin-polarised, cell with vacuum): 24 to 31 min each on 32 vCPUs (AMD EPYC).", "r²SCAN+U+rVV10 single point with band energies (38 atoms, 9 k-points, bands at 1 k-point, spin-polarised): 21 s on 16 vCPUs (AMD EPYC).", "HSE06 single point with band energies (38 atoms, 9 k-points, bands at 2 k-points, spin-polarised): 96 s on 32 vCPUs (AMD EPYC).", "Together these used 96 vCPU-hours.", "These runs were for 8 cuts of its faces together."]}}